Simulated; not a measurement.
{"formula": "Cr9Ru4", "space_group": "R-3m", "property": "magnetic ground state among collinear orders", "method": {"name": "r²SCAN", "program": "dft", "known_error": "On metals of V to Ni other than oxides and halides in our tests, it told rightly whether a magnet has a net moment or is an antiferromagnet in 82 of 96, made strong magnets' net moments 14% too large on average, and gave moments to 13 of 22 that have no magnetic order. Its competing phases and elements may have used any of our builds. Put on one zero, their energies agreed within 0.13 meV per atom in nine of ten, but about one magnetic run in fifty ended in another state."}, "notes": ["The moments are spins alone, and a site's is that within a sphere whose radius is about 0.4 of its atom's shortest bond.", "A label such as Cr1 counts that element's sites, in the structure's order.", "r²SCAN puts the magnetic metals Cr, Fe and Co too low in energy beside many of their compounds, so one that has been made can seem unstable, most of all where that element is among its competing phases.", "Plain r²SCAN's moments in the antiferromagnetic metals that we tested were about right where the measured ones are large, but 1 to 2 μB too high where those are about 2 μB or less. Plain r²SCAN also gives moments, small or large, to many metals that have no magnetic order.", "r²SCAN's large moments on Cr made several metals' volumes over 5% too large in our tests."], "caution": "Some of these results are doubtful; see the notes after them.", "structure": {"cell": {"a": 4.643, "c": 26.125}, "sites": [["Cr", "3a", 0, 0, 0], ["Cr", "6c", 0, 0, 0.1678], ["Cr", "18h", 0.1655, 0.8345, 0.7426], ["Ru", "6c", 0, 0, 0.3472], ["Ru", "6c", 0, 0, 0.4542]], "relaxed_in": "r²SCAN", "starting_structure": "a calculated one from the Open Quantum Materials Database"}, "values": {"magnetic_order": "antiferromagnetic", "kind_of_order_is_decided_in_this_method": true, "net_moment_μB_per_formula_unit": 0.0, "site_moments_μB": {"Cr1": [1.05, -1.05], "Cr2": [2.84, -2.84], "Ru1": [0.25, -0.25], "Ru2": [0.07, -0.07]}, "list_of_orders": [{"order": "the ground state's order (spins opposed in all of the Cr2–Cr2 pairs at 2.70 Å and all of the Cr1–Cr2 pairs at 5.05 Å)", "energy_meV_per_magnetic_atom": -233}, {"order": "spins opposed in all of the Cr2–Cr2 pairs at 2.70 Å (2.9 μB on only 2/3 of the Cr)", "energy_meV_per_magnetic_atom": -223}, {"order": "parallel spins on Cr2 with Cr3 opposed", "energy_meV_per_magnetic_atom": 0}]}, "ground_state": {"method": "r²SCAN", "program": "dft", "energy_above_hull_meV_per_atom": 223}, "notes_on_the_results": {"notes": ["By their coarse meshes of k-points, the list's energies can be several meV off.", "Spins are opposed in all of the Cr2–Cr2 pairs at 2.68 Å.", "This is the lowest state found from 57 collinear starts. The list's distances and energies, per magnetic atom, are from rougher runs with fewer k-points, on the structure relaxed from parallel spins. With the two compared states relaxed and with the full k-points, this state lies 244 meV per magnetic atom below the state whose large Cr spins are parallel. The list leaves out the state without moments, which lies at +154. The atoms that count as magnetic here are 1/3 of the Cr."]}}